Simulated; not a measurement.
{"formula": "K2SrU2O7", "space_group": "I4/mmm", "property": "magnetic ground state among collinear orders", "method": {"name": "r²SCAN+U (U = 1 eV on uranium)", "program": "dft", "known_error": "On oxides and halides of Ce and uranium we have tested it on only two measured magnets, which are too few to give its error."}, "notes": ["The moments are spins alone, and a site's is that within a sphere whose radius is about 0.4 of its atom's shortest bond.", "A label such as O2 counts that element's sites, in the structure's order.", "The values with spin–orbit coupling rest on a further run, with no atom moved and the spins started along c. All the others leave it out. A small change in an actinide's spin doesn't show that the coupling matters little.", "The moments on uranium are the spins alone, without the orbital moment, which opposes the spin and is usually as large or larger. The real moments on uranium, and their order, may be quite different, or they may vanish.", "In our tests on UO₂, CeO₂ and CeF₃, the gap in r²SCAN+U was about 1 to 3 eV too narrow (against the measured gaps in Chen and Kaltsoyannis, J. Phys. Chem. C 126, 11426, 2022; Lukens et al., Chemical Science, 2023; and Itoh et al., Journal of Luminescence, 2009).", "With spin–orbit coupling a gap in r²SCAN+U is usually too narrow, so it needn't be nearer the real one than the gap without."], "caution": "Some of these results are doubtful; see the notes after them.", "values": {"magnetic_order": "antiferromagnetic", "kind_of_order_is_decided_in_this_method": true, "net_moment_μB_per_formula_unit": 0.0, "site_moments_μB": {"U": [0.85, -0.85], "O2": [0.04, -0.04]}, "with_spin_orbit": {"sizes_of_spin_moments_μB": {"U": 0.79}}, "without_it_on_the_same_k_points": {"sizes_of_spin_moments_μB": {"U": 0.85}}, "list_of_orders": [{"order": "the ground state's order (spins opposed in all of the U–U pairs at 4.30 Å, all at 4.34 Å and half at 7.40 Å)", "energy_meV_per_magnetic_atom": -8.2}, {"order": "spins opposed in all of the U–U pairs at 4.30 Å, half at 4.34 Å and half at 7.40 Å", "energy_meV_per_magnetic_atom": -6.1}, {"order": "spins opposed in none of the U–U pairs at 4.30 Å, all at 4.34 Å and half at 7.40 Å", "energy_meV_per_magnetic_atom": -4.3}, {"order": "spins opposed in all of the U–U pairs at 4.30 Å, none at 4.34 Å and none at 7.40 Å", "energy_meV_per_magnetic_atom": -4.2}, {"order": "parallel spins", "energy_meV_per_magnetic_atom": 0}]}, "structure": {"cell": {"a": 4.338, "c": 22.082}, "sites": [["K", "4e", 0, 0, 0.1935], ["Sr", "2a", 0, 0, 0], ["U", "4e", 0, 0, 0.4026], ["O", "2b", 0, 0, 0.5], ["O", "4e", 0, 0, 0.3125], ["O", "8g", 0, 0.5, 0.0848]], "relaxed_in": "r²SCAN+U (U = 1 eV on uranium)", "starting_structure": "a calculated one from the Alexandria database"}, "ground_state": {"method": "r²SCAN+U", "program": "dft", "energy_above_hull_meV_per_atom": 34}, "notes_on_the_results": {"notes": ["By their coarse meshes of k-points, the list's energies can be several meV off.", "Spins are opposed in all of the U–U pairs at 4.30 Å and in all at 4.34 Å. The pairs that O bridges at over 140° are U–O–U at 4.30 Å (180°) and 4.34 Å (165°), all opposed.", "This is the lowest state found from nine collinear starts. The list's distances and energies, per U, are from rougher runs with fewer k-points, on the structure relaxed from parallel spins. With the full k-points, and relaxed only where that promised a gain, this state lies 8.2 meV per U below parallel spins. Relaxing this order promised next to no gain, so its structure is the one to which the parallel start relaxed. The list leaves out further states, from −4.1 up.", "The electrons with a U may settle in several states, and this is the lowest that a search found in this cell."]}}